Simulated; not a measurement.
{"formula": "K3AuTe", "space_group": "Cmcm", "property": "Mössbauer parameters", "of": {"nucleus": "197Au"}, "method": {"name": "r²SCAN+rVV10", "program": "dft", "known_error": "Those of linear gold(I) were 11 to 38% too small, and those of square-planar gold(III) up to 1.9 mm/s off, most of all where the measured one is near zero."}, "notes": ["Spin–orbit coupling is left out, which can move the gradients at and beside Au and Te. In our tests it moved some heavy elements' by next to nothing, and Bi's in Bi₂Se₃ by over half.", "The line was fitted to shifts from −1.47 to +2.45 mm/s, so one outside that range may be further off.", "The remaining notes are on the crystal's structure and ground state.", "The gap in r²SCAN+rVV10 is typically 20 to 30% too narrow, by our tests.", "With spin–orbit coupling a gap in r²SCAN+rVV10 is usually too narrow, so it needn't be nearer the real one than the gap without."], "structure": {"cell": {"a": 5.746, "b": 17.091, "c": 7.883}, "sites": [["K", "4a", 0, 0, 0], ["K", "8f", 0, 0.3367, 0.0075], ["Au", "4c", 0, 0.5098, 0.25], ["Te", "4c", 0, 0.8294, 0.25]], "relaxed_in": "r²SCAN+rVV10", "starting_structure": "a calculated one from the Alexandria database"}, "values": {"sites": {"Au": {"isomer_shift_mm_per_s": null, "quadrupole_splitting_mm_per_s": 0.18, "Vzz_1e21_V_per_m2": 1.73, "asymmetry": 0.12, "Vzz_axis": "along a"}}}, "ground_state": {"method": "r²SCAN+rVV10", "program": "dft", "energy_above_hull_meV_per_atom": 54, "magnetic_order": "none"}, "notes_on_the_results": {"notes": ["The parameters are for atoms at rest. Velocities are for the γ ray of 77.3 keV. The splitting has the sign of eQVzz, for the ground level's tabulated quadrupole moment Q of +547 mb (Stone, IAEA, INDC(NDS)-0833, 2021).", "At Au the isomer shift comes out as +7.99 mm/s.", "By Löwdin's projections in the DFT code, Au's d orbitals hold 9.95 electrons, and dxy + dx²−y² − (dxz + dyz)/2 − dz² is 0.00, with z along the axis of Vzz. These counts move charge from anions to cations, so they compare only between sites with like neighbours, and to about 0.03 electron. A positive imbalance makes Vzz more positive, but uneven p orbitals, which aren't counted, often outweigh it.", "The isomer shift is against a source in Pt, from the density at the nucleus by a straight line that is fitted to the measured shifts of 12 sites. It misses those by nearly a fifth of their range, so the shift isn't given as a value."]}, "run_times": {"this_property": ["r²SCAN+rVV10 single point with electric field gradients (10 atoms, 120 k-points): 33 s on 4 vCPUs (Intel Xeon).", "r²SCAN+rVV10 single point (10 atoms, 120 k-points): 45 s on 4 vCPUs (Intel Xeon).", "Together these used 5.2 vCPU-minutes."]}}